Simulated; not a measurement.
{"formula": "Ba8InSn2", "space_group": "Immm", "property": "Mössbauer parameters", "of": {"nucleus": "119Sn"}, "method": {"name": "r²SCAN", "program": "dft", "known_error": "These runs use the DFT code's usual PAW data, as the ground state did."}, "notes": ["The parameters are for atoms at rest. Velocities are for the γ ray of 23.87 keV. The splitting has the sign of eQVzz, for the excited level's tabulated quadrupole moment Q of −132 mb (Stone, IAEA, INDC(NDS)-0833, 2021).", "The hyperfine field rests on the calculated magnetic order, leaves out its orbital and dipolar parts, and isn't given as a value. At Sb in Pd₂MnSb it was 15% too large (Phys. Rev. C 13, OSTI 7362589).", "The isomer shift is against CaSnO₃ or SnO₂, from the density at the nucleus by a straight line that is fitted to the measured shifts of 27 sites. How well it ranks similar crystals hasn't been tested.", "Spin–orbit coupling is left out, which can move the gradients at and beside In and Sn. In our tests it moved some heavy elements' by next to nothing, and Bi's in Bi₂Se₃ by over half.", "The gradients are those of the magnetic state, whose order, uneven filling of the orbitals or slight distortion can give a site a gradient or an asymmetry that the structure's symmetry forbids."], "caution": "The crystal's structure or ground state is in some doubt; see the notes after the results.", "values": {"sites": {"Sn": {"isomer_shift_mm_per_s": 1.95, "quadrupole_splitting_mm_per_s": -0.69, "Vzz_1e21_V_per_m2": 7.96, "asymmetry": 0.5, "Vzz_axis": "along b", "contact_hyperfine_field_T": null}}}, "structure": {"cell": {"a": 5.783, "b": 9.767, "c": 17.281}, "sites": [["Ba", "4g", 0, 0.3171, 0], ["Ba", "4i", 0, 0, 0.1432], ["Ba", "8l", 0, 0.222, 0.3425], ["In", "2b", 0, 0.5, 0.5], ["Sn", "4j", 0.5, 0, 0.3098]], "relaxed_in": "r²SCAN", "starting_structure": "a calculated one from the Alexandria database"}, "ground_state": {"method": "r²SCAN", "program": "dft", "energy_above_hull_meV_per_atom": 97, "magnetic_order": "ferromagnetic", "kind_of_order_is_decided_in_this_method": false}, "notes_on_the_results": {"notes": ["At Sn the calculation gives a contact hyperfine field of +12.0 T, counted as positive along the crystal's net spin moment.", "The remaining notes are on the crystal's structure and ground state.", "The magnetic order is undecided, since the lowest states are too close to rank with confidence. DFT often gives a metal weak moments that the real one lacks, so this one's may not be real."]}, "run_times": {"this_property": ["r²SCAN single point with electric field gradients (11 atoms, 384 k-points, spin-polarised): 4.7 min on 16 vCPUs (Intel Xeon).", "r²SCAN single point with electric field gradients on a coarser k-mesh as a check (11 atoms, 192 k-points, spin-polarised): 2.5 min on 4 vCPUs (Intel Xeon).", "Together these used 85 vCPU-minutes."]}}